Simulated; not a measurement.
{"reaction": "Pt(Me-amd)2 → Pt(Me-amd) + Me-amd", "what": "Loss of Me-amd from bis(N,N'-dimethylacetamidinato)platinum as a radical, in the gas", "ligands": {"Me-amd": "N,N'-dimethylacetamidinato"}, "about": "Each species is calculated as one uncharged molecule in vacuum, in its lowest form found, whatever its form in a real solid, liquid or vapour. Molecules are chosen to fill series, and some have never been made.", "series": ["Loss of Me-amd from M(Me-amd)2 as a radical, in the gas", "Loss of X from PtX2 as a radical, in the gas"], "method": {"program": "The DFT code, in Gaussian basis sets, with all electrons and scalar relativity (X2C).", "structures": "Shapes, conformers and spins were searched with the learned potential OrbMol-v2. The lowest few of each spin were then relaxed in PBE0-D3(BJ), which also gave the harmonic vibrations. That used x2c-TZVPPall on C and H, and the energies' basis on other atoms.", "energies": "Single points on those structures, each with a search for lower electronic states, in x2c-TZVPPall (quadruple zeta from K on) with added diffuse functions, and with no counterpoise correction. Open shells are unrestricted, and so is a singlet where that lowers it. Each species has the spin that is lowest in ωB97M-V, which is the main method. ωB97M(2) is a double hybrid. Its second-order term can fail badly for a partly filled d shell, above all in the first row.", "CCSD(T)": "On restricted Hartree–Fock orbitals, in x2c-TZVPPall, plus MP2's change on going to x2c-QZVPPall with added diffuse functions. Hf to Hg instead have cc-pwCVTZ-PP and cc-pwCVQZ-PP, with core potentials. The valence is correlated, with any shells just under it, and the rest is frozen. It isn't extrapolated to a complete basis. Where CCSD(T)'s reference wasn't Hartree–Fock's lowest determinant, both runs of MP2 kept that reference, by maximum overlap. ", "thermal_terms": "An ideal gas at 1 bar, of rigid rotors with PBE0-D3(BJ)'s unscaled harmonic vibrations. The entropy of modes under about 100 cm⁻¹ is damped by Grimme's formula. Only one conformer counts, so entropies and free energies of floppy molecules are rough. All the methods share these terms, and the spin–orbit shift.", "charges_and_bond_orders": "Intrinsic charges and spin populations come from the DFT code's own form of intrinsic atomic orbitals, and bond orders are Wiberg–Mayer indices in similar orbitals.", "spin_orbit_coupling": "Its shift is that of self-consistent two-component PBE0, in a triple-zeta basis with spin–orbit core potentials on heavy atoms. A light degenerate radical has its first-order lowering instead, and a free F, Cl or Br atom has its hydride's shift plus that lowering (an atom's from the DFT code's built-in PBE atom)."}, "check_against_measurements": "This reaction counts as unchecked, as the check had too few cases like it. On 30 measured transition metals' bond enthalpies (nearly all to F, Cl or methyl, and none of them to Zr or Hf), ωB97M-V is off by a mean of 18 kJ/mol (4.8%), and passes the marks that were set beforehand.", "check_of_the_search": "Of 139 random reactions that were searched again, with 2.5 times the effort and other random starts, 0 of 263 species and 2 of 32 saddles came out over 4 kJ/mol lower. The largest fall in a barrier was 41 kJ/mol (13%). The reaction enthalpies moved by a mean of 0.1 kJ/mol (0.04%). That leaves out 1 whose repeat hadn't ended.", "doubts": ["Some of these results are doubtful; see the notes after them."], "products_less_reactants": {"enthalpy_at_298_K_kJ_per_mol": {"ωB97M-V": 448.3, "PBE0-D3(BJ)": 454.0, "r²SCAN-D4": 444.5, "ωB97M(2)": 480.0, "CCSD(T)": 470.0}, "agreement": "The 5 values agree on its sign. They span 36 kJ/mol, or 8% of ωB97M-V's.", "its_parts_kJ_per_mol": {"ωB97M-V electronic energy": 465.3, "spin–orbit shift": -3.0, "PBE0-D3(BJ) zero-point energy": -14.3, "heating to 298 K": 0.3}, "PBE0-D3(BJ)_entropy_at_298_K_J_per_mol_K": 215, "ωB97M-V_Gibbs_energy_at_1_bar_kJ_per_mol": {"298 K": 384, "500 K": 338, "700 K": 291}, "D3(BJ)_dispersion's_part_of_PBE0's_value_kJ_per_mol": 17.9}, "the_broken_bond_in_PBE0-D3(BJ)": {"ligand": "Me-amd", "binds": "by 2 of its 2 possible donor atoms", "distances_Å": {"Pt–N": [2.031, 2.031]}, "sum_of_those_bonds'_orders": 0.94, "ligand's_intrinsic_charge_e": -0.31, "ligand's_Bader_charge_e": -0.36, "electronic_energy_to_part_the_unrelaxed_fragments_kJ_per_mol": 527, "their_relaxation_afterwards_kJ_per_mol": {"the rest": -6, "the ligand": -50}}, "ceilings_on_the_rate": {"method": "A rough ceiling, as no path was searched: the equilibrium constant, times the rate at which the two products would rejoin if every collision of hard spheres 5 Å across did so, and at most kT/h. A barrier to rejoining, a change of spin or the need to line up makes the real rate lower, perhaps by powers of ten. It's the forward rate alone, in the high-pressure limit, so a small molecule at a reactor's pressure can be far slower, and a surface far faster. The rates aren't checked against measurements, and an error of 10 kJ/mol changes one 8-fold at 300 °C. The methods share their entropies, whose error can be tenfold too, and isn't in the spread.", "200 °C": {"log10_of_the_rate_per_s": {"ωB97M-V": -28.3, "PBE0-D3(BJ)": -28.9, "r²SCAN-D4": -27.9, "ωB97M(2)": -31.8, "CCSD(T)": -30.7}, "spread_across_methods_in_powers_of_ten": 3.9, "in_ωB97M-V": {"set_by": "the products' parting", "ΔH_kJ_per_mol": 447, "log10_of_the_prefactor_of_exp(−ΔH/RT)_per_s": 21.1}}, "300 °C": {"log10_of_the_rate_per_s": {"ωB97M-V": -19.6, "PBE0-D3(BJ)": -20.1, "r²SCAN-D4": -19.2, "ωB97M(2)": -22.5, "CCSD(T)": -21.6}, "spread_across_methods_in_powers_of_ten": 3.2, "in_ωB97M-V": {"set_by": "the products' parting", "ΔH_kJ_per_mol": 446, "log10_of_the_prefactor_of_exp(−ΔH/RT)_per_s": 21.1}}, "400 °C": {"log10_of_the_rate_per_s": {"ωB97M-V": -13.5, "PBE0-D3(BJ)": -13.9, "r²SCAN-D4": -13.2, "ωB97M(2)": -15.9, "CCSD(T)": -15.1}, "spread_across_methods_in_powers_of_ten": 2.8, "in_ωB97M-V": {"set_by": "the products' parting", "ΔH_kJ_per_mol": 445, "log10_of_the_prefactor_of_exp(−ΔH/RT)_per_s": 21.1}}}, "species": [{"species": "Pt(Me-amd)2", "name": "bis(N,N'-dimethylacetamidinato)platinum", "formula": "C8H18N4Pt", "spin": "singlet", "spins_tried": ["singlet", "triplet"], "starts_relaxed": {"by the learned potential": 38, "by DFT, until clearly higher": 3}, "in_PBE0-D3(BJ)": {"bonds_to_the_centre": [{"ligand": "Me-amd", "count": 2, "binds": "by 2 of its 2 possible donor atoms", "distances_Å": {"Pt–N": [2.031, 2.031]}, "sum_of_those_bonds'_orders": 0.94, "ligand's_intrinsic_charge_e": -0.31}], "angles_degrees": {"N–Pt–N": [63, 117, 180]}, "centre's_charge_e": {"intrinsic": 0.61, "Bader": 0.72}, "dipole_moment_D": 0.0, "highest_filled_level_eV": -4.63, "orbital_gap_eV": 4.43, "zero_point_energy_kJ_per_mol": 690.4, "entropy_at_298_K_J_per_mol_K": 565, "strongest_harmonic_infrared_bands_[cm⁻¹,km/mol]": [[1439, 185], [1628, 731], [3000, 435], [3058, 170], [3092, 135]], "atoms_Å": "Pt 0.000 0.000 0.000; C 1.888 0.938 -2.428; N 1.614 0.263 -1.204; C 2.327 -0.690 -0.632; C 3.655 -1.192 -1.084; N 1.639 -1.128 0.408; C 1.942 -2.243 1.242; H 1.256 0.567 -3.244; H 1.690 2.008 -2.324; H 2.931 0.821 -2.738; H 3.533 -2.019 -1.787; H 4.218 -0.405 -1.584; H 4.242 -1.551 -0.240; H 2.990 -2.545 1.160; H 1.324 -3.114 0.992; H 1.747 -1.996 2.289; C -1.944 2.240 -1.244; N -1.639 1.127 -0.408; C -2.328 0.688 0.630; C -3.657 1.188 1.081; N -1.614 -0.264 1.203; C -1.887 -0.937 2.429; H -1.752 1.990 -2.291; H -2.992 2.542 -1.161; H -1.325 3.112 -0.998; H -4.218 0.402 1.584; H -4.245 1.543 0.236; H -3.537 2.019 1.781; H -1.682 -2.006 2.328; H -1.258 -0.561 3.245; H -2.931 -0.826 2.736"}}, {"species": "Pt(Me-amd)", "name": "(N,N'-dimethylacetamidinato)platinum", "formula": "C4H9N2Pt", "spin": "doublet", "⟨S²⟩_in_ωB97M-V": 0.757, "spins_tried": ["doublet", "quartet"], "starts_relaxed": {"by the learned potential": 30, "by DFT, until clearly higher": 2}, "in_PBE0-D3(BJ)": {"bonds_to_the_centre": [{"ligand": "Me-amd", "count": 1, "binds": "by 2 of its 2 possible donor atoms", "distances_Å": {"Pt–N": [2.003, 2.171]}, "sum_of_those_bonds'_orders": 1.17, "ligand's_intrinsic_charge_e": -0.24}], "angles_degrees": {"N–Pt–N": [63]}, "centre's_charge_e": {"intrinsic": 0.24, "Bader": 0.25}, "centre's_intrinsic_spin_population": 0.71, "dipole_moment_D": 2.03, "highest_filled_level_eV": -5.0, "orbital_gap_eV": 2.98, "zero_point_energy_kJ_per_mol": 342.0, "entropy_at_298_K_J_per_mol_K": 419, "strongest_harmonic_infrared_bands_[cm⁻¹,km/mol]": [[1432, 98], [1562, 178], [1642, 240], [3000, 109], [3012, 95]], "atoms_Å": "Pt 0.000 0.000 0.000; C -1.757 2.928 0.025; N -1.438 1.582 0.376; C -2.085 0.794 1.195; C -3.364 1.095 1.903; N -1.447 -0.366 1.335; C -1.991 -1.567 1.888; H -0.945 3.605 0.310; H -1.891 3.018 -1.057; H -2.674 3.288 0.502; H -3.282 0.838 2.960; H -3.629 2.146 1.823; H -4.177 0.502 1.479; H -2.719 -1.345 2.674; H -1.192 -2.160 2.335; H -2.486 -2.189 1.132"}}, {"species": "Me-amd", "name": "the neutral radical of the N,N'-dimethylacetamidinato ligand", "formula": "C4H9N2", "smiles": "C[N]C(C)=NC", "spin": "doublet", "⟨S²⟩_in_ωB97M-V": 0.786}], "notes_on_the_results": {"doubts": ["The DFT code warned of Me-amd in CCSD(T) (reference not lowest), so that method's value is less sure."]}, "run_times": ["search over shapes, conformers and spins, with the learned potential OrbMol-v2, 3 runs (15 to 31 atoms): 39 to 424 s each on 4 vCPUs (AMD EPYC, Intel Xeon).", "PBE0-D3(BJ) relaxations and vibrations, in the DFT code (31 atoms): 1,047 s on 16 vCPUs (AMD EPYC).", "single points in four functionals, with PBE0's charges and bond orders, in the DFT code (31 atoms): 346 s on 16 vCPUs (AMD EPYC).", "PBE0-D3(BJ) relaxations and vibrations, in the DFT code (16 atoms): 814 s on 8 vCPUs (AMD EPYC).", "single points in four functionals, with PBE0's charges and bond orders, in the DFT code (16 atoms): 421 s on 8 vCPUs (AMD EPYC).", "PBE0-D3(BJ) relaxations and vibrations, in the DFT code (15 atoms): 69 s on 4 vCPUs (AMD EPYC).", "single points in four functionals, with PBE0's charges and bond orders, in the DFT code (15 atoms): 68 s on 4 vCPUs (AMD EPYC).", "PBE0 single points without and with spin–orbit coupling, in the DFT code (31 atoms): 48 s on 16 vCPUs (AMD EPYC).", "CCSD(T) in a triple-zeta basis, and MP2 in a quadruple-zeta one, in the DFT code (31 atoms): 71 s on one H200.", "PBE0 single points without and with spin–orbit coupling, in the DFT code (16 atoms): 136 s on 8 vCPUs (AMD EPYC).", "CCSD(T) in a triple-zeta basis, and MP2 in a quadruple-zeta one, in the DFT code, in which at least one calculation stopped for want of memory (16 atoms): 422 s on 16 vCPUs (AMD EPYC).", "CCSD(T) in a triple-zeta basis, and MP2 in a quadruple-zeta one, in the DFT code (16 atoms): 1,675 s on 32 vCPUs (AMD EPYC).", "PBE0 single points without and with spin–orbit coupling, in the DFT code (15 atoms): 29 s on 4 vCPUs (AMD EPYC).", "CCSD(T) in a triple-zeta basis, and MP2 in a quadruple-zeta one, in the DFT code, 2 runs (15 atoms): 464 to 522 s each on 16 vCPUs (AMD EPYC).", "PBE0-D3(BJ) single points of the two unrelaxed fragments, in the DFT code (16 atoms): 39 s on 8 vCPUs (AMD EPYC)."]}